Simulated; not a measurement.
{"formula": "Ni2HfSb", "space_group": "P6_3/mmc", "property": "pair of antisites", "of": {"defect": "Hf and Sb on each other's sites", "charge": 0}, "method": {"name": "r²SCAN supercell, relaxed in a fixed cell", "program": "dft", "known_error": "It wasn't checked against measurement; in our tests larger cells changed it by up to 0.52 eV, and may change it by more where the two atoms aren't neighbours or leave their sites."}, "notes": ["Two nearby atoms of unlike elements, from among Hf, Ni and Sb, were exchanged in a supercell of 64 atoms that repeats every 11.0 Å, and all atoms were relaxed in the fixed cell.", "The values leave out spin–orbit coupling."], "caution": "The crystal's structure or ground state is in some doubt; see the notes after the results.", "values": {"energy_to_exchange_two_nearby_atoms_eV": 3.3}, "structure": {"cell": {"a": 4.178, "c": 8.232}, "sites": [["Ni", "4f", "1/3", "2/3", 0.5966], ["Hf", "2c", "1/3", "2/3", 0.25], ["Sb", "2a", 0, 0, 0]], "relaxed_in": "r²SCAN", "starting_structure": "a calculated one from the Materials Project"}, "ground_state": {"method": "r²SCAN", "program": "dft", "energy_above_hull_meV_per_atom": 50, "magnetic_order": "none"}, "notes_on_the_results": {"notes": ["The cheapest pair that stays exchanged is Hf–Sb (3.17 Å), whose exchange takes 3.30 eV.", "The mean distance to the atoms that were nearest to each site goes from 2.76 to 2.71 Å with Sb on Hf's site (8 Ni, which end at 2.66 to 2.84 Å) and from 2.54 to 2.49 Å with Hf on Sb's site (6 Ni).", "A learned potential (PET-OMat) gave DFT its first guesses, and found no other low minimum by pushing the atoms around this pair, leaving aside any in which it goes back. Also relaxed: Ni–Sb (4.10 Å), 1.27 eV higher. Hf–Ni (2.72 Å) and Ni–Sb (2.54 Å) don't count, since on relaxing one of the two atoms goes back to its own site. But the exchange of Hf–Ni (2.72 Å) then leaves another defect, with an atom of Ni 2.7 Å from the nearest Ni site. That takes only about 1.1 eV, on the relaxation's k-points and with no further check, so the crystal may disorder more easily than its swap suggests. A further pair was relaxed only with that potential, which puts Hf–Ni (2.85 Å) higher, though it can misrank them.", "The remaining notes are on the crystal's structure and ground state.", "Learned potentials relaxed some other structures of this formula and put them higher, and DFT didn't calculate them, so one may still be lower."]}, "run_times": {"this_property": ["The learned potential PET-OMat, relaxations of a supercell with an antisite pair, 2 runs (64 atoms): 40 s (4 defect positions) and 44 s (1 defect position) on 16 vCPUs.", "r²SCAN relaxation in a fixed cell, 7 runs (64 atoms, 16 k-points): from 1.7 min (4 steps) to 9.0 min (14 steps) on 16 vCPUs, summing to 25 min.", "r²SCAN single point, 8 runs (64 atoms): from 87 s (16 k-points, spin-polarised) to 22 min (144 k-points) on 16 vCPUs, summing to 44 min.", "r²SCAN single point, 2 runs (8 atoms): 8 s (128 k-points) and 28 s (1,152 k-points) on 4 vCPUs (Intel Xeon 6975P-C).", "r²SCAN single point (64 atoms, 144 k-points, spin-polarised): 16 min on 32 vCPUs (Intel Xeon).", "Together these used 27 vCPU-hours.", "Its runs, timed or not, include those on the perfect crystal."]}}